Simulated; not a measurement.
{"formula": "TiNiSn", "space_group": "F-43m", "property": "sound speeds, the Debye temperature, and rough estimates of the thermal conductivity", "method": {"name": "Christoffel's equation for sound, starting from the crystal as relaxed in r²SCAN", "program": "dft", "run_in": "r²SCAN", "by_quantity": ["Debye temperature, longitudinal speed of sound, transverse speed of sound: r²SCAN, from the elastic constants"], "in_general": "The elastic constants, from strained cells in the ground state's own method, give the speeds and the Debye temperature. Cahill's model gives the conductivity of a glass, and Slack's formula a rough one for the crystal, with no scattering calculated and the anharmonicity guessed from Poisson's ratio. In our test on 51 measured crystals, with r²SCAN's elastic constants, Slack's was typically off by a factor of 2.6, either way. The ground state's own program gives the stresses. Our own scripts fit the elastic constants to them, and apply the published formulas."}, "structure": {"cell": {"a": 5.905}, "sites": [["Ti", "4a", 0, 0, 0], ["Ni", "4c", 0.25, 0.25, 0.25], ["Sn", "4b", 0.5, 0.5, 0.5]], "relaxed_in": "r²SCAN", "starting_structure": "a calculated one from the Materials Project"}, "values": {"longitudinal_sound_speed_of_a_polycrystal_in_km/s": 5.74, "shear_sound_speed_of_a_polycrystal_in_km/s": 3.25, "Debye_mean_of_the_sound_speeds_in_km/s": 3.61, "highest_sound_speed_in_any_direction_in_km/s": 5.83, "lowest_sound_speed_in_any_direction_in_km/s": 3.17, "acoustic_impedance_of_a_polycrystal_in_MRayl": 41.7, "Debye_temperature_from_the_elastic_constants_in_K": 416, "least_lattice_thermal_conductivity_at_300_K_by_Cahill's_model_in_W/(m_K)": 0.91, "lattice_thermal_conductivity_at_300_K_by_Slack's_formula_in_W/(m_K)": 28.7}, "notes_on_the_results": {"notes": ["Sound, from the elastic constants by the DFT code's r²SCAN: in a polycrystal 5.74 km/s lengthwise and 3.25 in shear, from a bulk modulus of 137 GPa, a shear modulus of 76.5 GPa and a density of 7.27 g/cm³. Its acoustic impedance is 41.7 MRayl.", "The three waves' speeds in km/s are 5.83, 3.17 and 3.17 along a. Over all directions they range from 3.17 to 5.83.", "Debye temperature: 416 K, from a mean speed of 3.61 km/s, which is over the single crystal's directions and weights the slowest waves most.", "Cahill's model gives 0.91 W/(m K) at 300 K for the conductivity that its lattice would have as a glass, which is roughly the least that it could have.", "Slack's formula gives 29 W/(m K) at 300 K, for 3 atoms in the primitive cell and a Grüneisen parameter of 1.57, which is only guessed from Poisson's ratio, 0.26. No scattering of phonons was calculated."]}, "run_times": {"this_calculation": ["r²SCAN relaxation in a fixed cell for the elastic constants, 2 runs (3 atoms, 1,024 k-points, 5 steps): 36 to 38 s each on 4 vCPUs (AMD EPYC)."]}}